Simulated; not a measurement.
{"formula": "V6Cr5Mn", "space_group": "Immm", "property": "orbital make-up of the electronic states", "method": {"name": "r²SCAN, with Löwdin's projections of the states", "program": "our DFT code", "known_error": "In our tests on 61 crystals, our DFT code and VASP agreed within 0.05 eV on a centre and 1 point on a share nine times in ten, but another choice of orbitals often changes a share by 10 to 60% of itself, and typically moves a centre by 0.1 eV, or by 0.3 for an early metal's d and 0.7 for a metal's p."}, "notes": ["Our DFT code projects the states on free atoms' orbitals, made orthogonal by Löwdin's method, and our own script averages over energy, so counts and shares are approximate.", "A shell's centre is the mean energy of the middle 80% of its filled states, over all its element's atoms, and its marks are the means around their 10% and 90% points. Its count includes its share of the bonds, so a formally empty shell has one too.", "Energies are from the Fermi level, and states are counted down to −12 eV, or −17 for V 3d and Cr 3d. A shell may have gaps between its marks, so its centre is a mean and needn't be a level. Weight in a distant band can pull a mark far out, and the centre too.", "Densities of states are of both spins, and are converged to about 5%, except beside narrow peaks and in dips. Those at the Fermi level are averaged over about 0.1 eV, so beside a steep edge they take in its tail.", "The rest of the states lies in shells that aren't named, such as most elements' outer s, or in no orbital, as between the atoms. Most metals' empty p shells aren't projected on, so their neighbours' counts and shares take in part of that weight.", "The remaining notes are on the crystal's structure and ground state.", "r²SCAN puts the magnetic metals Cr, Fe and Co too low in energy beside many of their compounds, so one that has been made can seem unstable, most of all where that element is among its competing phases.", "r²SCAN can give a metal moments that are too large, or that the real one lacks, and can choose the wrong order."], "structure": {"cell": {"a": 4.161, "b": 5.88, "c": 12.47}, "sites": [["V", "4g", 0, 0.2497, 0], ["V", "8l", 0, 0.2503, 0.3331], ["Cr", "2b", 0, 0.5, 0.5], ["Cr", "4i", 0, 0, 0.1666], ["Cr", "4j", 0.5, 0, 0.334], ["Mn", "2c", 0.5, 0.5, 0]], "relaxed_in": "r²SCAN", "starting_structure": "a calculated one from the Alexandria database"}, "values": {"filled_shells": {"V 3d": {"electrons_per_atom": 3.9, "centre_eV": -1.6, "lower_mark_eV": -3.2, "upper_mark_eV": -0.4}, "Cr 3d": {"electrons_per_atom": 5.2, "centre_eV": -1.61, "lower_mark_eV": -3.2, "upper_mark_eV": -0.4}, "Mn 3d": {"electrons_per_atom": 5.9, "centre_eV": -2.04, "lower_mark_eV": -3.3, "upper_mark_eV": -0.6}}, "states_at_the_fermi_level_per_eV_per_atom": 0.83, "mean_states_per_eV_per_atom_in_ranges_from_the_fermi_level": {"−1.5 to 0 eV": 1.65, "−0.3 to 0 eV": 1.15, "0 to 0.3 eV": 0.67, "0 to 1.5 eV": 0.49}, "shares_at_the_fermi_level_percent": {"V 3d": 52, "Cr 3d": 28, "Mn 3d": 4, "the rest": 16}, "states_at_the_fermi_level_per_eV_per_atom_of_its_element": {"V 3d": 0.86, "Cr 3d": 0.55, "Mn 3d": 0.43}}, "ground_state": {"method": "r²SCAN", "program": "our DFT code", "energy_above_hull_meV_per_atom": 17, "magnetic_order": "ferrimagnetic"}, "notes_on_the_results": {"notes": ["Within 1.5 eV of the Fermi level the density of states, per eV and atom and averaged over about 0.1 eV, is highest (1.93) at −0.90 eV. Within 1.5 eV of the Fermi level it is lowest (0.32) at +0.60 eV."]}, "run_times": {"this_property": ["Our DFT code, r²SCAN single point with density of states (12 atoms, 9×9×9 k-mesh, 17×17×17 k-mesh for the density of states, spin-polarised): 2.5 min on 16 vCPUs (AMD EPYC)."]}}